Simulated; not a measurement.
{"material": "amorphous Sr₀.₇Ti₀.₃O₁.₃ on Si", "family": "amorphous insulators on silicon, germanium and other cubic channels", "design": {"channel": "Si", "host": "Sr", "guest": "Ti", "share": 0.3, "nitrogen": 0}, "what": "one periodic stack of amorphous Sr₀.₇Ti₀.₃O₁.₃ and Si(001), with two interfaces", "formula": "Sr35Ti15O81Si88", "method": "A stack is periodic, with two abrupt interfaces on Si(001), and has no native oxide, interlayer, hydrogen or fixed charge. The insulator has just enough extra anions to take the electrons of the faces' cut bonds. The insulator was melted and quenched between the faces by the learned potential PET-MAD, with every mass set to 25 u, under restraints that keep the channel whole, its back bonds free of anions, the anions apart and the film unpolarised. Then r²SCAN relaxed it for up to about eight steps at one k-point, with the channel's inner planes held, and lined up the two sides by the potentials at their atoms. The insulator's edges are medians over 6 cells of the glass alone, which PET-MAD quenched and r²SCAN relaxed. They are from PBE0 with 1/ε∞ of exact exchange, in one snapshot of PET-MAD's zero-point and 300 K vibrations. The channel's edges are HSE06's at r²SCAN's lattice, with the valence edge raised as spin–orbit coupling raises r²SCAN's. The code is our DFT code, but for the channel's lattice and spin–orbit shift and the glass's ε∞, which are VASP's.", "check_against_measurements": {"summary": "This method failed its check, against internal photoemission from one group on 12 channels and photoemission from seven groups on silicon. Between channels, a change in the insulator's conduction edge over the channel's valence edge was 0.68 eV off (root mean square), where 0.5 was allowed and predicting no change gives 0.70. A change of insulator was 0.69 eV off for electrons, against 0.64, and 0.87 for holes, against 0.92. Without silica, both were about twice as far off as predicting no change. Against internal photoemission, the conduction edges of insulators other than silica lay 0.5 eV too low on silicon, on average, and 0.5 eV too high on germanium. Barriers for holes were 0.7 eV too high on average, and Al₂O₃'s and HfO₂'s on silicon 0.9 to 2.3 eV too high. Nine of the alloy channels weren't compared, SiGe among them. The channel's gap, which the barrier for electrons subtracts, is unchecked, as are the density, the permittivity and the bonds.", "properties": {}}, "caveats": ["The potential feels no long-range field, and it sets where the ions near the interface end up, and so the interface's dipole. Melting eight pairs again in r²SCAN moved their mean barriers by up to 0.7 eV, and the standard errors leave that out.", "A stack has a gap if r²SCAN gives it over 0.3 eV at its one k-point. The others are averaged in, and the mean is unsound if they are the majority.", "By our own rule, a cell is partly crystallised if its cations' strongest Bragg peak is over half a perfect crystal's. Glassy ones have 0.15 to 0.4 of it, and some lie between.", "The hybrid's gaps of these glasses can miss those of real films by about 2 eV either way. Silica's is 9.9 eV against a measured 8.9 (Afanas'ev and Stesmans, 2000)."], "this_stack": {"electron_barrier_ev": 2.438, "hole_barrier_ev": 1.899, "r2scan_gap_at_one_k_point_ev": 0.026}, "mean_of_all_stacks": {"electron_barrier_ev": 1.476, "hole_barrier_ev": 2.86, "percent_with_a_gap": 90.0}, "partly_crystallised": false, "strongest_bragg_peak_of_the_cations": 0.344, "mean_atom_of_the_channel_faces": {"bonds_to_insulator_anions": 1.875, "bonds_to_insulator_cations": 0.0, "bonds_along_the_face": 0.125, "share_with_under_four_bonds": 0.0}, "largest_force_left_ev_angstrom": 0.151, "quench_ps": 13.8, "structure_from_learned_potential": {"lattice_angstrom": [[10.88, 0.0, 0.0], [0.0, 10.88, 0.0], [0.0, 0.0, 34.386]], "sites_fractional": [["Si", 0.0233, 0.0078, 0.3982], ["Si", 0.2323, 0.2235, 0.3976], ["Si", 0.0122, 0.5198, 0.4005], ["Si", 0.2316, 0.7229, 0.397], ["Si", 0.5243, 0.0203, 0.4004], ["Si", 0.7359, 0.2258, 0.4021], ["Si", 0.5149, 0.5195, 0.3946], ["Si", 0.7288, 0.7351, 0.3927], ["Si", 0.1224, 0.3739, 0.3609], ["Si", 0.3782, 0.1217, 0.3583], ["Si", 0.1287, 0.8702, 0.3567], ["Si", 0.3711, 0.6213, 0.3556], ["Si", 0.6276, 0.3686, 0.3598], ["Si", 0.8748, 0.1194, 0.3603], ["Si", 0.6194, 0.8784, 0.3562], ["Si", 0.8782, 0.6249, 0.3567], ["Si", 0.9974, 0.2493, 0.3192], ["Si", 0.2532, 0.9981, 0.3172], ["Si", 0.0, 0.7509, 0.3165], ["Si", 0.2457, 0.4944, 0.3174], ["Si", 0.4999, 0.2499, 0.318], ["Si", 0.7511, 0.0002, 0.3175], ["Si", 0.4961, 0.7507, 0.3165], ["Si", 0.7499, 0.4967, 0.318], ["Si", 0.125, 0.125, 0.2768], ["Si", 0.375, 0.375, 0.2768], ["Si", 0.125, 0.625, 0.2768], ["Si", 0.375, 0.875, 0.2768], ["Si", 0.625, 0.125, 0.2768], ["Si", 0.875, 0.375, 0.2768], ["Si", 0.625, 0.625, 0.2768], ["Si", 0.875, 0.875, 0.2768], ["Si", 0.0, 0.0, 0.2373], ["Si", 0.25, 0.25, 0.2373], ["Si", 0.0, 0.5, 0.2373], ["Si", 0.25, 0.75, 0.2373], ["Si", 0.5, 0.0, 0.2373], ["Si", 0.75, 0.25, 0.2373], ["Si", 0.5, 0.5, 0.2373], ["Si", 0.75, 0.75, 0.2373], ["Si", 0.125, 0.375, 0.1977], ["Si", 0.375, 0.125, 0.1977], ["Si", 0.125, 0.875, 0.1977], ["Si", 0.375, 0.625, 0.1977], ["Si", 0.625, 0.375, 0.1977], ["Si", 0.875, 0.125, 0.1977], ["Si", 0.625, 0.875, 0.1977], ["Si", 0.875, 0.625, 0.1977], ["Si", 0.0, 0.25, 0.1582], ["Si", 0.25, 0.0, 0.1582], ["Si", 0.0, 0.75, 0.1582], ["Si", 0.25, 0.5, 0.1582], ["Si", 0.5, 0.25, 0.1582], ["Si", 0.75, 0.0, 0.1582], ["Si", 0.5, 0.75, 0.1582], ["Si", 0.75, 0.5, 0.1582], ["Si", 0.125, 0.125, 0.1186], ["Si", 0.375, 0.375, 0.1186], ["Si", 0.125, 0.625, 0.1186], ["Si", 0.375, 0.875, 0.1186], ["Si", 0.625, 0.125, 0.1186], ["Si", 0.875, 0.375, 0.1186], ["Si", 0.625, 0.625, 0.1186], ["Si", 0.875, 0.875, 0.1186], ["Si", 0.9998, 0.9998, 0.0787], ["Si", 0.2468, 0.2524, 0.0807], ["Si", 0.9965, 0.5016, 0.0783], ["Si", 0.2503, 0.7511, 0.0777], ["Si", 0.5019, 0.9977, 0.0787], ["Si", 0.7506, 0.2529, 0.0771], ["Si", 0.4988, 0.501, 0.0801], ["Si", 0.7475, 0.7553, 0.0797], ["Si", 0.1233, 0.3749, 0.0402], ["Si", 0.37, 0.1239, 0.0431], ["Si", 0.1225, 0.8741, 0.0378], ["Si", 0.3833, 0.6292, 0.0394], ["Si", 0.622, 0.3827, 0.0388], ["Si", 0.8813, 0.1285, 0.038], ["Si", 0.6285, 0.8777, 0.0373], ["Si", 0.8685, 0.6299, 0.0402], ["Si", 0.031, 0.2272, 0.9969], ["Si", 0.24, 0.0136, 0.0004], ["Si", 0.9709, 0.7708, 0.9987], ["Si", 0.2654, 0.4884, 0.0028], ["Si", 0.47, 0.2688, 0.0039], ["Si", 0.7722, 0.9917, 0.9974], ["Si", 0.5443, 0.7133, 0.9988], ["Si", 0.7097, 0.5487, 0.001], ["O", 0.0797, 0.7091, 0.6607], ["O", 0.6113, 0.1545, 0.8843], ["O", 0.1358, 0.8514, 0.5991], ["Ti", 0.2012, 0.4011, 0.5681], ["O", 0.2808, 0.6082, 0.7679], ["Sr", 0.1967, 0.0012, 0.8494], ["O", 0.4005, 0.6136, 0.6923], ["O", 0.8694, 0.8368, 0.672], ["Ti", 0.7941, 0.2719, 0.6726], ["O", 0.548, 0.6954, 0.8095], ["Sr", 0.3044, 0.7951, 0.6492], ["O", 0.3967, 0.7534, 0.5875], ["O", 0.4911, 0.8941, 0.8687], ["O", 0.0485, 0.8645, 0.8093], ["O", 0.2134, 0.3256, 0.8066], ["O", 0.6271, 0.6235, 0.4037], ["O", 0.0122, 0.9464, 0.4408], ["Ti", 0.8895, 0.8524, 0.8214], ["O", 0.4199, 0.1802, 0.691], ["Sr", 0.7066, 0.481, 0.4666], ["Ti", 0.735, 0.7649, 0.5375], ["Ti", 0.9429, 0.6972, 0.6921], ["Sr", 0.3414, 0.1993, 0.7587], ["Sr", 0.2098, 0.7061, 0.5533], ["O", 0.4664, 0.0149, 0.6337], ["O", 0.7686, 0.2159, 0.8137], ["O", 0.4356, 0.4144, 0.7523], ["Ti", 0.3233, 0.5086, 0.7279], ["Sr", 0.6393, 0.5809, 0.6768], ["Sr", 0.0318, 0.296, 0.7498], ["O", 0.9453, 0.4982, 0.4422], ["Ti", 0.6942, 0.6283, 0.7918], ["O", 0.8151, 0.3829, 0.5358], ["O", 0.919, 0.3226, 0.6392], ["O", 0.0992, 0.973, 0.6694], ["Sr", 0.145, 0.9076, 0.7411], ["O", 0.9992, 0.7187, 0.9555], ["O", 0.1445, 0.1274, 0.9869], ["O", 0.7295, 0.1352, 0.6499], ["O", 0.5963, 0.8794, 0.688], ["O", 0.6777, 0.6512, 0.7417], ["Sr", 0.292, 0.7307, 0.9288], ["O", 0.3416, 0.1313, 0.8876], ["O", 0.0003, 0.7093, 0.7404], ["O", 0.8803, 0.9012, 0.8749], ["O", 0.3241, 0.6807, 0.8591], ["O", 0.6337, 0.1179, 0.4136], ["Sr", 0.9759, 0.2953, 0.4887], ["Sr", 0.5204, 0.2448, 0.6323], ["O", 0.1379, 0.413, 0.8822], ["O", 0.6866, 0.4624, 0.8048], ["O", 0.5571, 0.3908, 0.513], ["O", 0.8384, 0.2233, 0.7207], ["O", 0.249, 0.9112, 0.5205], ["Sr", 0.6255, 0.2895, 0.7514], ["O", 0.3506, 0.8873, 0.7997], ["O", 0.8695, 0.5598, 0.6725], ["O", 0.1336, 0.8749, 0.9032], ["Sr", 0.6089, 0.0323, 0.8145], ["O", 0.3146, 0.9472, 0.9672], ["O", 0.1221, 0.121, 0.4067], ["Sr", 0.0311, 0.9509, 0.5405], ["Sr", 0.2577, 0.2972, 0.9277], ["O", 0.2862, 0.242, 0.4404], ["Sr", 0.4248, 0.9532, 0.5639], ["O", 0.1194, 0.6268, 0.4114], ["O", 0.1471, 0.1237, 0.7393], ["O", 0.291, 0.7738, 0.4366], ["O", 0.5018, 0.7527, 0.9564], ["Sr", 0.8528, 0.1276, 0.8944], ["O", 0.4799, 0.9678, 0.4421], ["O", 0.8989, 0.7707, 0.5232], ["Ti", 0.4813, 0.0147, 0.6913], ["Sr", 0.7145, 0.0752, 0.4931], ["Ti", 0.0187, 0.8815, 0.6359], ["Sr", 0.5132, 0.9979, 0.9319], ["Sr", 0.5147, 0.5886, 0.5649], ["O", 0.448, 0.3714, 0.8855], ["O", 0.5076, 0.2137, 0.963], ["O", 0.3481, 0.9281, 0.707], ["O", 0.6413, 0.1768, 0.5604], ["O", 0.6474, 0.9072, 0.5376], ["O", 0.2118, 0.5332, 0.9621], ["Ti", 0.9927, 0.799, 0.9035], ["Sr", 0.6935, 0.9132, 0.6244], ["O", 0.0821, 0.513, 0.5818], ["O", 0.8754, 0.8835, 0.9905], ["O", 0.6569, 0.3636, 0.682], ["O", 0.9065, 0.1161, 0.5201], ["O", 0.4786, 0.2187, 0.8137], ["Ti", 0.0933, 0.3213, 0.8422], ["Sr", 0.2106, 0.1626, 0.6692], ["O", 0.7196, 0.7033, 0.587], ["O", 0.6415, 0.6596, 0.5082], ["O", 0.7601, 0.5067, 0.9594], ["O", 0.7808, 0.271, 0.4446], ["Sr", 0.3897, 0.4793, 0.8219], ["O", 0.8357, 0.6902, 0.8134], ["Sr", 0.3531, 0.3861, 0.4863], ["O", 0.9902, 0.2835, 0.9563], ["Sr", 0.4696, 0.7732, 0.7424], ["O", 0.7946, 0.9397, 0.7906], ["O", 0.9134, 0.9665, 0.6032], ["O", 0.5679, 0.0609, 0.7414], ["Sr", 0.2567, 0.9892, 0.4576], ["O", 0.2439, 0.3256, 0.6142], ["O", 0.1655, 0.3048, 0.527], ["Sr", 0.0795, 0.6319, 0.8053], ["Sr", 0.6352, 0.3585, 0.9246], ["Ti", 0.4236, 0.789, 0.8358], ["O", 0.1947, 0.4064, 0.7112], ["Ti", 0.6587, 0.3385, 0.5501], ["Sr", 0.5128, 0.7514, 0.4564], ["O", 0.0513, 0.1707, 0.8592], ["O", 0.3168, 0.5045, 0.5465], ["O", 0.3638, 0.3744, 0.9928], ["O", 0.9656, 0.403, 0.8124], ["Sr", 0.8639, 0.1724, 0.5868], ["Sr", 0.9585, 0.741, 0.457], ["Sr", 0.0932, 0.4725, 0.6526], ["Ti", 0.4666, 0.2169, 0.8661], ["O", 0.4742, 0.5008, 0.4393], ["Sr", 0.9718, 0.4928, 0.9254], ["O", 0.7562, 0.7848, 0.4361], ["Sr", 0.7742, 0.9891, 0.7202], ["Sr", 0.8581, 0.5212, 0.5946], ["O", 0.6326, 0.4222, 0.5957], ["Ti", 0.806, 0.3624, 0.8296], ["O", 0.0075, 0.6654, 0.8769], ["O", 0.7312, 0.0467, 0.9568], ["O", 0.8169, 0.36, 0.8819]]}, "structure_after_r2scan": {"lattice_angstrom": [[10.88, 0.0, 0.0], [0.0, 10.88, 0.0], [0.0, 0.0, 34.386]], "sites_fractional": [["Si", 0.0246, 0.0039, 0.3954], ["Si", 0.2287, 0.2243, 0.3961], ["Si", 0.0128, 0.522, 0.3984], ["Si", 0.2358, 0.7223, 0.3969], ["Si", 0.5221, 0.0223, 0.3976], ["Si", 0.7399, 0.2221, 0.3994], ["Si", 0.5184, 0.5205, 0.3951], ["Si", 0.7244, 0.7403, 0.3924], ["Si", 0.1208, 0.3746, 0.3592], ["Si", 0.3776, 0.126, 0.3568], ["Si", 0.1333, 0.8678, 0.355], ["Si", 0.3729, 0.619, 0.3552], ["Si", 0.6314, 0.3711, 0.3591], ["Si", 0.8759, 0.1158, 0.3578], ["Si", 0.6172, 0.8794, 0.3542], ["Si", 0.876, 0.6287, 0.3563], ["Si", 0.9974, 0.2484, 0.3183], ["Si", 0.254, 0.9996, 0.3168], ["Si", 0.0006, 0.751, 0.3163], ["Si", 0.246, 0.4948, 0.3171], ["Si", 0.5021, 0.2525, 0.3177], ["Si", 0.7499, 0.9991, 0.3164], ["Si", 0.4952, 0.7492, 0.3162], ["Si", 0.751, 0.4987, 0.3177], ["Si", 0.125, 0.125, 0.2768], ["Si", 0.375, 0.375, 0.2768], ["Si", 0.125, 0.625, 0.2768], ["Si", 0.375, 0.875, 0.2768], ["Si", 0.625, 0.125, 0.2768], ["Si", 0.875, 0.375, 0.2768], ["Si", 0.625, 0.625, 0.2768], ["Si", 0.875, 0.875, 0.2768], ["Si", 0.0, 0.0, 0.2373], ["Si", 0.25, 0.25, 0.2373], ["Si", 0.0, 0.5, 0.2373], ["Si", 0.25, 0.75, 0.2373], ["Si", 0.5, 0.0, 0.2373], ["Si", 0.75, 0.25, 0.2373], ["Si", 0.5, 0.5, 0.2373], ["Si", 0.75, 0.75, 0.2373], ["Si", 0.125, 0.375, 0.1977], ["Si", 0.375, 0.125, 0.1977], ["Si", 0.125, 0.875, 0.1977], ["Si", 0.375, 0.625, 0.1977], ["Si", 0.625, 0.375, 0.1977], ["Si", 0.875, 0.125, 0.1977], ["Si", 0.625, 0.875, 0.1977], ["Si", 0.875, 0.625, 0.1977], ["Si", 0.0, 0.25, 0.1582], ["Si", 0.25, 0.0, 0.1582], ["Si", 0.0, 0.75, 0.1582], ["Si", 0.25, 0.5, 0.1582], ["Si", 0.5, 0.25, 0.1582], ["Si", 0.75, 0.0, 0.1582], ["Si", 0.5, 0.75, 0.1582], ["Si", 0.75, 0.5, 0.1582], ["Si", 0.125, 0.125, 0.1186], ["Si", 0.375, 0.375, 0.1186], ["Si", 0.125, 0.625, 0.1186], ["Si", 0.375, 0.875, 0.1186], ["Si", 0.625, 0.125, 0.1186], ["Si", 0.875, 0.375, 0.1186], ["Si", 0.625, 0.625, 0.1186], ["Si", 0.875, 0.875, 0.1186], ["Si", 0.0016, 0.9981, 0.0789], ["Si", 0.2445, 0.2533, 0.0801], ["Si", 0.9962, 0.5019, 0.0779], ["Si", 0.2506, 0.7511, 0.0776], ["Si", 0.5015, 0.9979, 0.0784], ["Si", 0.7505, 0.2526, 0.0776], ["Si", 0.4992, 0.4998, 0.0796], ["Si", 0.7479, 0.7563, 0.0796], ["Si", 0.1207, 0.3754, 0.0385], ["Si", 0.3684, 0.1236, 0.0431], ["Si", 0.1234, 0.8742, 0.0373], ["Si", 0.384, 0.6304, 0.0391], ["Si", 0.6254, 0.3816, 0.0383], ["Si", 0.8819, 0.1275, 0.0398], ["Si", 0.6296, 0.8788, 0.037], ["Si", 0.8678, 0.6307, 0.0399], ["Si", 0.0248, 0.2234, 0.9964], ["Si", 0.2381, 0.0167, 0.999], ["Si", 0.9691, 0.7729, 0.9987], ["Si", 0.2678, 0.4889, 0.0024], ["Si", 0.4716, 0.2674, 0.0048], ["Si", 0.7751, 0.9945, 0.9977], ["Si", 0.5474, 0.7127, 0.999], ["Si", 0.7118, 0.5478, 0.9998], ["O", 0.1144, 0.7168, 0.6656], ["O", 0.6377, 0.1293, 0.8815], ["O", 0.1223, 0.8092, 0.5938], ["Ti", 0.2125, 0.3993, 0.5666], ["O", 0.3086, 0.6019, 0.7648], ["Sr", 0.2238, 0.995, 0.8542], ["O", 0.4256, 0.6067, 0.69], ["O", 0.9126, 0.8572, 0.6748], ["Ti", 0.823, 0.2797, 0.6713], ["O", 0.5691, 0.7055, 0.8144], ["Sr", 0.3268, 0.7948, 0.6487], ["O", 0.4084, 0.7502, 0.5849], ["O", 0.4285, 0.8675, 0.8784], ["O", 0.0773, 0.8586, 0.8115], ["O", 0.2353, 0.318, 0.8074], ["O", 0.6244, 0.6293, 0.4037], ["O", 0.0127, 0.9425, 0.4377], ["Ti", 0.9165, 0.8504, 0.8208], ["O", 0.439, 0.1679, 0.6883], ["Sr", 0.7136, 0.4651, 0.4661], ["Ti", 0.7335, 0.7602, 0.534], ["Ti", 0.9729, 0.7078, 0.6937], ["Sr", 0.3719, 0.1852, 0.758], ["Sr", 0.2314, 0.6989, 0.5486], ["O", 0.5081, 0.0016, 0.6338], ["O", 0.7921, 0.2203, 0.8078], ["O", 0.4562, 0.4024, 0.7489], ["Ti", 0.3461, 0.5014, 0.725], ["Sr", 0.6629, 0.5863, 0.6801], ["Sr", 0.0622, 0.2906, 0.7527], ["O", 0.9471, 0.4967, 0.4398], ["Ti", 0.712, 0.6278, 0.7969], ["O", 0.8291, 0.3757, 0.5317], ["O", 0.9375, 0.3368, 0.6356], ["O", 0.1633, 0.9752, 0.6542], ["Sr", 0.1784, 0.8981, 0.7458], ["O", 0.0001, 0.7129, 0.9566], ["O", 0.1386, 0.1263, 0.9852], ["O", 0.7624, 0.1402, 0.6493], ["O", 0.631, 0.8755, 0.6909], ["O", 0.6884, 0.636, 0.7465], ["Sr", 0.3028, 0.7309, 0.9252], ["O", 0.3687, 0.1377, 0.8855], ["O", 0.023, 0.7083, 0.7425], ["O", 0.8916, 0.8931, 0.8739], ["O", 0.3195, 0.6527, 0.8504], ["O", 0.6318, 0.1201, 0.4092], ["Sr", 0.9935, 0.2891, 0.4864], ["Sr", 0.5546, 0.2345, 0.6338], ["O", 0.155, 0.4004, 0.8851], ["O", 0.7053, 0.463, 0.8096], ["O", 0.575, 0.3532, 0.5089], ["O", 0.8727, 0.2335, 0.7189], ["O", 0.2666, 0.9096, 0.5195], ["Sr", 0.6566, 0.3012, 0.7514], ["O", 0.3607, 0.8765, 0.7985], ["O", 0.8901, 0.5824, 0.6686], ["O", 0.1363, 0.8722, 0.9052], ["Sr", 0.6489, 0.0405, 0.8117], ["O", 0.3138, 0.9531, 0.9654], ["O", 0.121, 0.1187, 0.4021], ["Sr", 0.0423, 0.9385, 0.5405], ["Sr", 0.3073, 0.3126, 0.926], ["O", 0.2736, 0.2436, 0.4397], ["Sr", 0.4473, 0.9494, 0.5637], ["O", 0.1204, 0.6279, 0.4089], ["O", 0.1723, 0.1149, 0.7376], ["O", 0.2953, 0.7723, 0.4362], ["O", 0.5066, 0.7546, 0.9565], ["Sr", 0.8877, 0.1156, 0.8981], ["O", 0.4743, 0.9707, 0.4384], ["O", 0.8937, 0.7775, 0.5191], ["Ti", 0.5093, 0.0063, 0.6918], ["Sr", 0.7353, 0.0695, 0.4914], ["Ti", 0.0469, 0.8826, 0.6343], ["Sr", 0.5148, 0.9925, 0.9326], ["Sr", 0.5262, 0.5792, 0.5682], ["O", 0.4939, 0.3656, 0.8862], ["O", 0.5028, 0.2113, 0.9629], ["O", 0.3798, 0.916, 0.7079], ["O", 0.6743, 0.1602, 0.5597], ["O", 0.6321, 0.8895, 0.5216], ["O", 0.2212, 0.5298, 0.9601], ["Ti", 0.9992, 0.7908, 0.9047], ["Sr", 0.7265, 0.914, 0.6283], ["O", 0.0935, 0.5121, 0.5778], ["O", 0.8767, 0.8866, 0.9873], ["O", 0.6834, 0.3674, 0.6804], ["O", 0.9279, 0.1093, 0.5176], ["O", 0.5089, 0.2218, 0.8127], ["Ti", 0.1151, 0.3126, 0.8438], ["Sr", 0.2288, 0.1765, 0.6701], ["O", 0.7228, 0.7132, 0.5847], ["O", 0.6529, 0.6383, 0.5079], ["O", 0.7632, 0.5048, 0.9582], ["O", 0.7936, 0.2601, 0.4413], ["Sr", 0.4189, 0.462, 0.8191], ["O", 0.8585, 0.6904, 0.8132], ["Sr", 0.3684, 0.3697, 0.4866], ["O", 0.9624, 0.2697, 0.957], ["Sr", 0.4902, 0.7619, 0.7444], ["O", 0.8296, 0.9426, 0.7887], ["O", 0.9396, 0.9725, 0.6029], ["O", 0.5951, 0.0699, 0.7403], ["Sr", 0.257, 0.9893, 0.4575], ["O", 0.2526, 0.33, 0.6128], ["O", 0.1764, 0.2994, 0.5261], ["Sr", 0.1125, 0.626, 0.8097], ["Sr", 0.6794, 0.3154, 0.9327], ["Ti", 0.4204, 0.7748, 0.8361], ["O", 0.2143, 0.4028, 0.7081], ["Ti", 0.678, 0.3222, 0.5481], ["Sr", 0.5211, 0.7666, 0.4633], ["O", 0.0696, 0.1599, 0.8573], ["O", 0.3343, 0.4962, 0.5442], ["O", 0.3688, 0.3761, 0.9945], ["O", 0.9894, 0.3995, 0.8146], ["Sr", 0.8961, 0.1762, 0.5855], ["Sr", 0.9535, 0.739, 0.4551], ["Sr", 0.1116, 0.4835, 0.651], ["Ti", 0.5016, 0.2132, 0.8654], ["O", 0.4799, 0.4893, 0.4388], ["Sr", 0.9889, 0.4853, 0.9273], ["O", 0.7537, 0.7976, 0.4345], ["Sr", 0.8057, 0.0028, 0.721], ["Sr", 0.8701, 0.5242, 0.5929], ["O", 0.6507, 0.4111, 0.5924], ["Ti", 0.8293, 0.3584, 0.8308], ["O", 0.0243, 0.6574, 0.8784], ["O", 0.7333, 0.0593, 0.9582], ["O", 0.8399, 0.3402, 0.8824]]}, "definitions": "The barrier for holes is the channel's valence edge less the insulator's, and that for electrons is the insulator's conduction edge less the channel's. By our own rule, the glass's valence edge passes over one filled level for every 20 anions, which in oxides usually puts it 0.2 to 0.7 eV under the highest, and with nitrogen can put it further. Its conduction edge passes over up to as many empty levels that are spread over fewer than ten atoms.", "run_times": ["r²SCAN and HSE06 on the channel's crystal in our DFT code (8 atoms): 26 s on 16 vCPUs (Intel Xeon).", "melt, quench and vibrations of the glass with PET-MAD, 6 runs (101 atoms): 1,499 to 1,997 s each on 4 vCPUs (AMD EPYC).", "r²SCAN relaxation of the glass in our DFT code, 6 runs (101 atoms): 167 to 757 s each on 16 vCPUs (AMD EPYC, Intel Xeon).", "levels of the glass in our DFT code, once with HSE06 and twice with dielectric-dependent PBE0, 6 runs (101 atoms): 287 to 1,269 s each on 16 vCPUs (AMD EPYC, Intel Xeon).", "melt and quench of the insulator on the channel with PET-MAD, 10 runs (219 atoms): 467 to 1,057 s each on 16 vCPUs (AMD EPYC, Intel Xeon).", "r²SCAN relaxation of the stack in our DFT code, 10 runs (219 atoms): 184 to 561 s each on 16 vCPUs (AMD EPYC, Intel Xeon)."]}